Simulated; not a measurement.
{"formula": "KAgSO4", "space_group": "P6_3", "property": "refractive index and optical absorption", "method": {"name": "r²SCAN by independent particles, moved to HSE06's gap, without excitons, local fields, phonons or spin–orbit coupling", "program": "dft", "known_error": "In our tests on 54 crystals with direct gaps over 1.2 eV, it missed the refractive index measured below the gap by 3% on average, while Abbe numbers were about a quarter too high, and absorption near the edge was often only half the measured."}, "notes": ["The remaining notes are on the crystal's structure and ground state.", "r²SCAN puts Cu's and Ag's filled d levels too high, so such a compound's gap is typically 0.8 to 1.5 eV too narrow, and can close."], "structure": {"cell": {"a": 5.429, "c": 8.871}, "sites": [["K", "2a", 0, 0, 0], ["Ag", "2b", "1/3", "2/3", 0.2646], ["S", "2b", "1/3", "2/3", 0.7022], ["O", "2b", "1/3", "2/3", 0.5361], ["O", "6c", 0.115, 0.7338, 0.7586]], "relaxed_in": "r²SCAN", "starting_structure": "a calculated one from the Open Quantum Materials Database"}, "values": {"refractive_index_at_long_wavelengths": 1.6, "electronic_permittivity": 2.56, "refractive_index_at_589_nm": 1.61, "refractive_index_at_589_nm_by_polarisation": {"across c": 1.62, "along c": 1.61}, "birefringence_at_long_wavelengths": 0.011, "birefringence_at_589_nm": 0.012, "abbe_number": 60, "onset_of_direct_absorption_at_1_per_μm_eV": 5.3, "onset_above_band_gap_eV": 0.88, "onset_of_direct_absorption_at_10_per_μm_eV": 6.49, "direct_absorption_at_589_nm_per_μm": 0, "efficiency_of_an_ideal_solar_cell_0.5_μm_thick_by_direct_absorption_percent": 0.0}, "ground_state": {"method": "r²SCAN", "program": "dft", "energy_above_hull_meV_per_atom": 29, "magnetic_order": "none"}, "notes_on_the_results": {"notes": ["Every transition is moved up by 1.33 eV, which makes the least direct gap 4.91 eV, as in HSE06. The band gap in HSE06 is 4.42 eV, and without phonons nothing is absorbed between the two.", "The transition across r²SCAN's least direct gap, at Γ, is forbidden or nearly so: its Kane energy 2|p|²/m is under 0.01 eV. The first transition at that point whose mean Kane energy is 1 eV or more lies 2.67 eV higher.", "Direct absorption that is under 1 per μm, but can still matter in a thick piece, begins at the least direct gap of 4.91 eV.", "Some polarisation reaches 1 per μm at 5.25 eV, and at 5.52 eV all of them do, a spread of 0.27 eV. By axis, it is first reached at 5.25 eV across c and 5.52 eV along c.", "Up to 12 eV, the mean ε₂, smoothed by 0.1 eV, has peaks of 0.50 at 6.9 eV, 2.4 at 9.3 eV and 2.6 at 11.6 eV.", "The onsets share the error of HSE06's gap. In our tests on crystals other than halides to which it gave 4 to 6 eV, HSE06 missed 14 measured band gaps by 0.4 eV on average, nearly always too narrow, and 28 edges of absorption by as much, either way."]}, "run_times": {"this_property": ["HSE06 single point with band energies (14 atoms, 48 k-points, bands at 3 k-points): 26 s on 16 vCPUs (Intel Xeon).", "r²SCAN single point with independent-particle optics (14 atoms, 100 k-points, 105 bands, k·p interpolation between the k-points): 58 s on 4 vCPUs (Intel Xeon).", "r²SCAN single point with independent-particle optics (14 atoms, 100 k-points, 1 k-point for the optics, 27 empty bands): 31 s on 4 vCPUs (Intel Xeon).", "Together these used 13 vCPU-minutes."]}}